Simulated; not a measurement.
{"formula": "Pr3Ga3Ge2O10S3", "space_group": "P-62c", "property": "formation and cohesive energy", "units": {"formation energy": "eV per atom"}, "notes": ["These energies are for 0 K, without zero-point motion, and without spin–orbit coupling unless their method names it.", "The starting structure is from Yan et al., Dalton Transactions, 2025, doi:10.1039/d5dt01100k, with one misprinted coordinate corrected.", "Our PAW files hold the 4f electrons of Pr in the core, as those of a trivalent ion, so its 4f moments and levels are left out unless a method treats that shell by name.", "A method without structure_from relaxed the crystal itself. Its time sums all of its runs on this crystal, with any search of magnetic orders. A method with structure_from starts from that ground state, whose runs its time leaves out, and so does one with relaxed_again_from, which then relaxes the crystal by its own method. Runs on elements and free atoms, which many crystals share, are mostly left out too. Machines differ, so like runs' times can differ severalfold. K-points are counted before symmetry."], "calculated": {"the local density approximation": [{"method": "LDA", "program": "our DFT code", "notes": ["Its PAW files were made for PBE, and in tests two programs' LDA formation energies typically differed by 0.01 eV per atom, and by 0.02 in oxides."], "values": {"formation energy": -2.355}, "vCPU_hours": 1.3, "longest_run": "Our DFT code, LDA relaxation (42 atoms, 36 k-points, 7 steps): 1.9 min on 16 vCPUs (Intel Xeon)"}], "GGAs": [{"method": "BLYP", "program": "our DFT code", "values": {"formation energy": -2.148}, "vCPU_hours": 1.2, "longest_run": "Our DFT code, BLYP relaxation (42 atoms, 3×3×3 k-mesh, 10 steps): 2.1 min on 16 vCPUs (Intel Xeon)"}, {"method": "PBE", "program": "VASP 6.6.1", "values": {"formation energy": -2.098}}, {"method": "PBE", "program": "our DFT code", "values": {"formation energy": -2.092}, "vCPU_hours": 1.2, "longest_run": "Our DFT code, PBE relaxation (42 atoms, 3×3×3 k-mesh, 8 steps): 1.9 min on 16 vCPUs (Intel Xeon)"}, {"method": "PBEsol", "program": "our DFT code", "values": {"formation energy": -2.159}, "vCPU_hours": 0.86, "longest_run": "Our DFT code, PBEsol single point (42 atoms, 3×3×3 k-mesh, spin-polarised): 82 s on 4 vCPUs (AMD EPYC)"}, {"method": "PBEsol", "program": "VASP 6.6.1", "values": {"formation energy": -2.172}}, {"method": "revPBE", "program": "our DFT code", "values": {"formation energy": -1.971}, "vCPU_hours": 1.0, "longest_run": "Our DFT code, revPBE single point (42 atoms, 3×3×3 k-mesh, spin-polarised): 99 s on 4 vCPUs (AMD EPYC)"}, {"method": "RPBE", "program": "our DFT code", "values": {"formation energy": -1.964}, "vCPU_hours": 0.93, "longest_run": "Our DFT code, RPBE single point (42 atoms, 3×3×3 k-mesh, spin-polarised): 1.7 min on 4 vCPUs (AMD EPYC)"}], "GGAs with dispersion forces": [{"method": "BEEF-vdW", "program": "VASP 6.6.1", "values": {"formation energy": -2.13}}, {"method": "optB86b-vdW", "program": "VASP 6.6.1", "values": {"formation energy": -2.248}}, {"method": "optB88-vdW", "program": "VASP 6.6.1", "values": {"formation energy": -2.296}}, {"method": "PBE+D3", "program": "our DFT code", "values": {"formation energy": -2.158}, "vCPU_hours": 1.1, "longest_run": "Our DFT code, PBE+D3 single point (42 atoms, 3×3×3 k-mesh, spin-polarised): 97 s on 4 vCPUs (AMD EPYC)"}, {"method": "rev-vdW-DF2", "program": "VASP 6.6.1", "values": {"formation energy": -2.233}}, {"method": "revPBE+D3", "program": "our DFT code", "values": {"formation energy": -2.106}, "vCPU_hours": 1.1, "longest_run": "Our DFT code, revPBE+D3 relaxation (42 atoms, 3×3×3 k-mesh, 8 steps): 2.2 min on 16 vCPUs (Intel Xeon)"}, {"method": "rVV10", "program": "VASP 6.6.1", "values": {"formation energy": -2.231}}, {"method": "vdW-DF-cx", "program": "VASP 6.6.1", "values": {"formation energy": -2.21}}, {"method": "vdW-DF2", "program": "VASP 6.6.1", "values": {"formation energy": -2.281}}, {"method": "vdW-DF3-opt2", "program": "VASP 6.6.1", "values": {"formation energy": -2.259}}], "meta-GGAs": [{"method": "LAK", "program": "VASP 6.6.1", "values": {"formation energy": -2.396}}, {"method": "MS2", "program": "VASP 6.6.1", "values": {"formation energy": -2.202}}, {"method": "revTPSS", "program": "VASP 6.6.1", "notes": ["In our tests this functional took one or more elements, which it isn't run on, to energies that seem too low by over 0.1 eV per atom. A compound could do the same."], "values": {"formation energy": -2.141}}, {"method": "r²SCAN", "program": "our DFT code", "values": {"formation energy": -2.345}, "vCPU_hours": 0.52, "longest_run": "Our DFT code, r²SCAN single point (42 atoms, 3×3×3 k-mesh, spin-polarised): 28 s on 16 vCPUs (Intel Xeon)"}, {"method": "r²SCAN", "program": "VASP 6.6.1", "values": {"formation energy": -2.344}}, {"method": "r²SCAN+D3", "program": "our DFT code", "values": {"formation energy": -2.376}, "vCPU_hours": 0.74, "longest_run": "Our DFT code, r²SCAN+D3 single point (42 atoms, 3×3×3 k-mesh, spin-polarised): 38 s on 16 vCPUs (AMD EPYC)"}, {"method": "r²SCAN+D4", "program": "our DFT code", "values": {"formation energy": -2.384}, "vCPU_hours": 0.7, "longest_run": "Our DFT code, r²SCAN+D4 relaxation (42 atoms, 3×3×3 k-mesh, 7 steps): 46 s on 16 vCPUs (Intel Xeon)"}, {"method": "r²SCAN+rVV10", "program": "our DFT code", "values": {"formation energy": -2.388}, "vCPU_hours": 0.56, "longest_run": "Our DFT code, r²SCAN+rVV10 single point (42 atoms, 3×3×3 k-mesh, spin-polarised): 41 s on 16 vCPUs (Intel Xeon)"}, {"method": "SCAN", "program": "VASP 6.6.1", "values": {"formation energy": -2.339}}], "hybrid functionals": [{"method": "B3LYP", "program": "our DFT code", "values": {"formation energy": -2.317}, "vCPU_hours": 8.2, "longest_run": "Our DFT code, B3LYP relaxation (42 atoms, 12 k-points, 8 steps): 23 min on 16 vCPUs (Intel Xeon)"}, {"method": "HSE06", "program": "our DFT code", "values": {"formation energy": -2.234}, "vCPU_hours": 4.4, "longest_run": "Our DFT code, HSE06 relaxation (42 atoms, 12 k-points, 6 steps): 11 min on 16 vCPUs (AMD EPYC)"}, {"method": "HSE06+D3", "program": "our DFT code", "values": {"formation energy": -2.296}, "vCPU_hours": 5.9, "longest_run": "Our DFT code, HSE06+D3 relaxation (42 atoms, 12 k-points, 8 steps): 15 min on 16 vCPUs (AMD EPYC)"}, {"method": "HSEsol", "program": "our DFT code", "values": {"formation energy": -2.296}, "vCPU_hours": 5.3, "longest_run": "Our DFT code, HSEsol relaxation (42 atoms, 12 k-points, 8 steps): 15 min on 16 vCPUs (AMD EPYC)"}, {"method": "PBE0", "program": "our DFT code", "values": {"formation energy": -2.254}, "vCPU_hours": 7.8, "longest_run": "Our DFT code, PBE0 relaxation (42 atoms, 12 k-points, 6 steps): 18 min on 16 vCPUs (Intel Xeon)"}, {"method": "r²SCAN0", "program": "our DFT code", "values": {"formation energy": -2.422}, "vCPU_hours": 5.0, "longest_run": "Our DFT code, r²SCAN0 relaxation (42 atoms, 12 k-points, 8 steps): 13 min on 16 vCPUs (AMD EPYC)"}, {"method": "r²SCANh", "program": "our DFT code", "values": {"formation energy": -2.377}, "vCPU_hours": 3.7, "longest_run": "Our DFT code, r²SCANh relaxation (42 atoms, 12 k-points, 6 steps): 9.8 min on 16 vCPUs (AMD EPYC)"}]}, "without_a_value": [{"methods": ["HSE06 in VASP"], "why": "Our set-up doesn't run it."}, {"methods": ["AM05 in VASP"], "why": "It ran, and gave no value of this that we count. Its report says: Elemental O couldn't be calculated in AM05, so there is no formation energy."}, {"methods": ["r²SCAN in ABINIT"], "why": "Our set-up doesn't run it."}, {"methods": ["r²SCAN-L in VASP"], "why": "Our set-up doesn't run it."}, {"methods": ["OFR2 in VASP"], "why": "Our set-up doesn't run it."}], "notes_on_the_results": {"notes": ["The starting structure is a measured one, from a paper's table, with 42 atoms in the primitive cell."]}}